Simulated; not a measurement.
{"formula": "Mn3Pd6Zn", "space_group": "P-1", "property": "orbital make-up of the electronic states", "method": {"name": "r²SCAN, with Löwdin's projections of the states", "program": "our DFT code", "known_error": "In our tests on 61 crystals, our DFT code and VASP agreed within 0.05 eV on a centre and 1 point on a share nine times in ten, but another choice of orbitals often changes a share by 10 to 60% of itself, and typically moves a centre by 0.1 eV, or by 0.3 for an early metal's d and 0.7 for a metal's p."}, "notes": ["Our DFT code projects the states on free atoms' orbitals, made orthogonal by Löwdin's method, and our own script averages over energy, so counts and shares are approximate.", "A shell's centre is the mean energy of the middle 80% of its filled states, over all its element's atoms, and its marks are the means around their 10% and 90% points. Its count includes its share of the bonds, so a formally empty shell has one too.", "In our tests against measurement (in arXiv:1505.05245 and arXiv:2007.11150), r²SCAN put the d states of Zn and Cd 1.6 to 3.2 eV too high.", "Energies are from the Fermi level, and states are counted down to −12 eV, or −17 for Zn 3d. A shell may have gaps between its marks, so its centre is a mean and needn't be a level. Weight in a distant band can pull a mark far out, and the centre too.", "Densities of states are of both spins, and are converged to about 5%, except beside narrow peaks and in dips. Those at the Fermi level are averaged over about 0.1 eV, so beside a steep edge they take in its tail.", "The remaining notes are on the crystal's structure and ground state.", "r²SCAN can give a metal moments that are too large, or that the real one lacks, and can choose the wrong order."], "caution": "Some of these results are doubtful; see the notes after them.", "values": {"filled_shells": {"Mn 3d": {"electrons_per_atom": 5.4, "centre_eV": -3.18, "lower_mark_eV": -4.8, "upper_mark_eV": -1.3}, "Pd 4d": {"electrons_per_atom": 9.4, "centre_eV": -2.88, "lower_mark_eV": -4.8, "upper_mark_eV": -1.1}, "Zn 3d": {"electrons_per_atom": 10.0, "centre_eV": -7.12, "lower_mark_eV": -7.2, "upper_mark_eV": -6.5}}, "states_at_the_fermi_level_per_eV_per_atom": 0.33, "mean_states_per_eV_per_atom_in_ranges_from_the_fermi_level": {"−1.5 to 0 eV": 0.95, "−0.3 to 0 eV": 0.36, "0 to 0.3 eV": 0.26, "0 to 1.5 eV": 0.31}, "shares_at_the_fermi_level_percent": {"Pd 4d": 35, "Mn 3d": 18, "the rest": 47}, "states_at_the_fermi_level_per_eV_per_atom_of_its_element": {"Mn 3d": 0.2, "Pd 4d": 0.19, "Zn 3d": 0.006}}, "structure": {"cell": {"a": 4.614, "b": 7.323, "c": 9.615, "alpha": 68.44, "beta": 77.21, "gamma": 81.68}, "sites": [["Mn", "2i", 0.2317, 0.2623, 0.4984], ["Mn", "2i", 0.25, 0.0386, 0.1033], ["Mn", "2i", 0.2546, 0.8532, 0.6997], ["Pd", "2i", 0.2364, 0.3477, 0.1911], ["Pd", "2i", 0.2362, 0.743, 0.9956], ["Pd", "2i", 0.2397, 0.6497, 0.3014], ["Pd", "2i", 0.2562, 0.1468, 0.8033], ["Pd", "2i", 0.2565, 0.9543, 0.4029], ["Pd", "2i", 0.2613, 0.5566, 0.6051], ["Zn", "2i", 0.2729, 0.4449, 0.8943]], "relaxed_in": "r²SCAN", "starting_structure": "a calculated one from the Alexandria database"}, "ground_state": {"method": "r²SCAN", "program": "our DFT code", "energy_above_hull_meV_per_atom": 23, "magnetic_order": "antiferromagnetic"}, "notes_on_the_results": {"notes": ["Within 1.5 eV of the Fermi level the density of states, per eV and atom and averaged over about 0.1 eV, is highest (1.52) at −1.40 eV. Within 1.5 eV of the Fermi level it is lowest (0.16) at +0.65 eV.", "The rest of the states lies in shells that aren't named, such as most elements' outer s, or in no orbital, as between the atoms. At the Fermi level it is so large that the named shells are a poor description. Most metals' empty p shells aren't projected on, so their neighbours' counts and shares take in part of that weight.", "The remaining notes are on the crystal's structure and ground state.", "The crystal's relaxation began in space group P2_1/m with 20 atoms in the primitive cell, and didn't keep that symmetry.", "Against the structure on which the magnetic orders were first compared, the lowest one's relaxation strains the crystal by up to 13.2% and shifts atoms by up to 0.11 Å."]}, "run_times": {"this_property": ["Our DFT code, r²SCAN single point with density of states (40 atoms, 120 k-points, 640-point k-mesh for the density of states, spin-polarised): 12 min on 16 vCPUs (AMD EPYC)."]}}